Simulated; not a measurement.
{"formula": "Nd2Ti2O7", "space_group": "P2_1", "property": "the electronic and static permittivities, Born charges and optical vibrations at Γ", "method": {"name": "the dielectric response, starting from the crystal as relaxed in r²SCAN+D3", "program": "our DFT code", "run_in": "r²SCAN+D3", "as_run": ["Our DFT code calculated the response to a field and the vibrations at Γ by perturbation theory in r²SCAN+D3, for the relaxed crystal."], "by_quantity": ["birefringence: r²SCAN+D3, of the electrons alone, at long wavelengths; in size", "refractive index: r²SCAN+D3, of the electrons alone, at long wavelengths"], "in_general": "Perturbation theory gives the electronic permittivity and, except in most magnets, the Born charges. Where it can't take the ground state's functional, another stands in. Harmonic vibrations give the ions' part. Against measurements, r²SCAN's electronic permittivity was typically 5% off (HSE06's 2%), at worst 31% high or 66% low, and the top frequency 3%. Across 120 crystals, r²SCAN's static permittivity was typically 4% off below 20, and 21% above. Our DFT code gives the electrons' response and force constants. A repeat uses VASP. Our own scripts take slopes where runs give only forces or Berry phases, impose symmetry and sum rules, find the modes, and apply Gonze and Lee's formulas.", "caveats": ["Our PAW files hold the 4f electrons of Nd in the core, as those of a trivalent ion, so its 4f moments and levels are left out unless a method treats that shell by name."]}, "notes": ["Our DFT code calculated the response to a field and the vibrations at Γ by perturbation theory in r²SCAN+D3, for the relaxed crystal."], "values": {"electronic_permittivity": 5.1, "static_permittivity": 35.7, "refractive_index": 2.259, "birefringence": 0.1, "lowest_optical_vibration_at_Γ_in_cm⁻¹": 63, "highest_vibration_at_Γ_without_the_longitudinal_shift_in_cm⁻¹": 820, "highest_vibration_at_Γ_with_the_longitudinal_shift_in_cm⁻¹": 851}, "structure": {"cell": {"a": 7.659, "b": 5.47, "c": 13.038, "beta": 98.52}, "sites": [["Nd", "2a", 0.1453, 0, 0.0727], ["Nd", "2a", 0.229, 0.5959, 0.4096], ["Nd", "2a", 0.2813, 0.1071, 0.6206], ["Nd", "2a", 0.3508, 0.568, 0.883], ["Ti", "2a", 0.0314, 0.5921, 0.6194], ["Ti", "2a", 0.0736, 0.0674, 0.8206], ["Ti", "2a", 0.4146, 0.56, 0.1741], ["Ti", "2a", 0.4719, 0.0939, 0.3781], ["O", "2a", 0.0228, 0.9084, 0.6832], ["O", "2a", 0.0423, 0.332, 0.519], ["O", "2a", 0.0784, 0.7996, 0.9063], ["O", "2a", 0.1163, 0.3958, 0.7278], ["O", "2a", 0.1301, 0.2846, 0.9291], ["O", "2a", 0.1742, 0.6595, 0.1959], ["O", "2a", 0.2228, 0.0407, 0.3909], ["O", "2a", 0.2729, 0.6809, 0.5921], ["O", "2a", 0.3271, 0.002, 0.8064], ["O", "2a", 0.3736, 0.2773, 0.1108], ["O", "2a", 0.4092, 0.7685, 0.0581], ["O", "2a", 0.433, 0.4124, 0.3183], ["O", "2a", 0.4679, 0.3329, 0.5207], ["O", "2a", 0.4977, 0.3999, 0.7308]], "relaxed_in": "r²SCAN+D3", "starting_structure": "a measured one from the Crystallography Open Database"}, "notes_on_the_results": {"notes": ["Electronic permittivity ε∞, with the ions held: 5.25 along b, and from 4.81 to 5.25 in the plane of a and c, with a mean of 5.10. Well below the gap and above the vibrations, the mean gives a refractive index of 2.259, and the birefringence is 0.100.", "Born charges in e, as means over directions, with their range over an element's sites: Nd +3.91 to +4.32, Ti +5.42 to +5.59, O −2.99 to −2.55.", "Static permittivity, with the ions free and the cell held: 33.6 along b, and from 25.2 to 48.4 in the plane of a and c, with a mean of 35.7. Of the 30.6 that the ions add to the mean, 4.29 comes from the vibration at 216 cm⁻¹ (kinetic energy 48% O, 40% Ti and 12% Nd) and 2.69 from that at 239 cm⁻¹ (54% O and 39% Ti). The lowest vibration that adds 0.1 or more is at 63 cm⁻¹ (75% Nd, 13% O and 11% Ti), and adds 1.30. The polar vibrations' mean frequency, weighted by what each adds and taken over inverse squares, is 146 cm⁻¹.", "Optical vibrations at Γ, without the longitudinal shift, run from 63 to 820 cm⁻¹, and number 129. The lowest one's kinetic energy is 75% Nd, 13% O and 11% Ti, and the highest one's 86% O and 14% Ti. With the field that a long polar wave brings, the highest frequency in any direction is 851 cm⁻¹, and that vibration's kinetic energy is 81% O and 18% Ti."]}, "run_times": {"this_calculation": ["Our DFT code, r²SCAN+D3 DFPT Γ-point phonons, permittivity and Born charges with their ground state (44 atoms, 18 k-points, 6×6×6 k-mesh for the field's response in a reduced basis): 96 min on 16 vCPUs (Intel Xeon)."]}}